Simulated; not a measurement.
{"formula": "VCrRhIr", "space_group": "Pmmm", "property": "plasma frequency and Fermi velocity", "method": {"name": "r²SCAN", "program": "The DFT code and BoltzTraP2 26.3.1", "known_error": "In our tests on 28 metals, its plasma frequencies missed the measured ones by 13% in the median and were mostly too high, most of all in the magnets Fe and FeSn, at 1.7 and 2.6 times the measured."}, "notes": ["BoltzTraP2 interpolated the bands from 320 irreducible k-points. The sums over the Fermi surface are at 300 K, without spin–orbit coupling. The plasma frequency is Drude's, unscreened. All electrons are taken to have one mean free path λ, which isn't calculated. Correlations that make electrons heavier are left out.", "These are the figures of the magnetic order that is given, and can change much with that order.", "The remaining notes are on the crystal's structure and ground state.", "r²SCAN puts the magnetic metals Cr, Fe and Co too low in energy beside many of their compounds, so one that has been made can seem unstable, most of all where that element is among its competing phases.", "r²SCAN can give a metal moments that are too large, or that the real one lacks, and can choose the wrong order."], "values": {"plasma_frequency_eV": 4.07, "rms_fermi_velocity_1e5_m_per_s": 3.72, "resistivity_times_mean_free_path_1e-16_ohm_m2": 12.0, "lowest_plasma_frequency_eV": 3.82, "highest_plasma_frequency_eV": 4.39, "resistivity_times_mean_free_path_along_best_axis_1e-16_ohm_m2": 11.1, "resistivity_times_mean_free_path_along_worst_axis_1e-16_ohm_m2": 13.0}, "structure": {"cell": {"a": 3.595, "b": 3.902, "c": 3.858}, "sites": [["V", "1a", 0, 0, 0], ["Cr", "1g", 0, 0.5, 0.5], ["Rh", "1f", 0.5, 0.5, 0], ["Ir", "1d", 0.5, 0, 0.5]], "relaxed_in": "r²SCAN", "starting_structure": "a calculated one from the Alexandria database"}, "ground_state": {"method": "r²SCAN", "program": "dft", "energy_above_hull_meV_per_atom": 39, "magnetic_order": "antiferromagnetic"}, "notes_on_the_results": {"notes": ["The plasma frequency is 4.39 eV along a, 3.99 along c and 3.82 along b, with a root mean square of 4.07. On their own k-mesh, these sums have 0.62 states per eV and atom at the Fermi level.", "The resistivity times λ is 11.1 × 10⁻¹⁶ Ω m² along a, 12.1 along c and 13.0 along b, with a harmonic mean of 12.0."]}, "run_times": {"this_property": ["r²SCAN single point with band energies, 3 runs (8 atoms, 784 k-points, spin-polarised): from 21 s (bands at 125 k-points) to 24 s (bands at 320 k-points) on 16 vCPUs (AMD EPYC), summing to 68 s.", "BoltzTraP2, band interpolation and Boltzmann transport, 2 runs (8 atoms, 26 bands): 10 s (125 irreducible k-points) and 12 s (320 irreducible k-points) on 4 vCPUs (AMD EPYC).", "Together these used 20 vCPU-minutes."]}}